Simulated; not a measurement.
{"formula": "InP", "space_group": "F-43m", "property": "the elastic constants, and the bulk, shear and Young's moduli", "method": {"name": "small strains, starting from the crystal as relaxed in optB86b-vdW", "program": "VASP 6.6.1", "run_in": "optB86b-vdW", "as_run": ["VASP strained the relaxed crystal, in optB86b-vdW."], "in_general": "The cell is strained slightly along each independent direction, its atoms are relaxed, and the elastic constants are read from the stresses, in the ground state's own method and magnetic order. The moduli are Hill's means for a dense polycrystal at 0 K. They say how a perfect crystal gives at first, and nothing of when it yields or breaks. Our DFT code, VASP or ABINIT gives the forces and stresses, and our own scripts fit the constants to them. Outside our DFT code they also relax the atoms, and they correct VASP's stress for its cutoff."}, "notes": ["VASP strained the relaxed crystal, in optB86b-vdW."], "values": {"bulk_modulus_in_GPa": 63, "shear_modulus_in_GPa": 31, "Young's_modulus_in_GPa": 79}, "structure": {"cell": {"a": 5.919}, "sites": [["In", "4a", 0, 0, 0], ["P", "4c", 0.25, 0.25, 0.25]], "relaxed_in": "optB86b-vdW", "starting_structure": "a measured one from the Crystallography Open Database"}, "notes_on_the_results": {"notes": ["Elastic constants in GPa (atoms relaxed under strains of about 1%): C₁₁ = 89.3, C₁₂ = 49.8, C₄₄ = 41.0.", "A polycrystal, by Hill's mean: bulk modulus 63.0 GPa, shear modulus 30.6 GPa, Young's modulus 78.9 GPa, Poisson's ratio 0.29."]}, "run_times": {"this_calculation": ["The learned potential PET-OMat, finite-difference Hessian to precondition DFT's relaxation, 2 runs (2 atoms): 10 s each on 4 vCPUs (AMD EPYC).", "VASP, optB86b-vdW relaxation in a fixed cell for the elastic constants, 2 runs (2 atoms, 20×20×20 k-mesh, 2 steps): 3.1 to 3.9 min each on 16 vCPUs (AMD EPYC).", "Together these used 1.9 vCPU-hours."]}}